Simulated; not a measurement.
{"formula": "Ba2Pd3AuSn4", "space_group": "P-4m2", "property": "phonon-limited electrical resistivity", "method": {"name": "An attempt at harmonic phonons and their coupling to the electrons by linear response in PBEsol, with spin–orbit coupling", "program": "dft", "known_error": "In our tests on 16 heavy metals it gave 0.6 to 1.3 times the measured resistivities, and typically 0.85 times."}, "notes": ["The second relaxation has no spin–orbit coupling.", "It's in PBEsol since we don't run r²SCAN's linear response with spin–orbit coupling."], "structure": {"cell": {"a": 4.776, "c": 10.905}, "sites": [["Ba", "2g", 0, 0.5, 0.247], ["Pd", "1a", 0, 0, 0], ["Pd", "2g", 0, 0.5, 0.6236], ["Au", "1b", 0.5, 0.5, 0], ["Sn", "1c", 0.5, 0.5, 0.5], ["Sn", "1d", 0, 0, 0.5], ["Sn", "2g", 0, 0.5, 0.8747]], "relaxed_in": "r²SCAN", "starting_structure": "a calculated one from the Alexandria database"}, "values": {"resistivity_300K_microohm_cm": null}, "ground_state": {"method": "r²SCAN", "program": "dft", "energy_above_hull_meV_per_atom": 7, "magnetic_order": "none"}, "notes_on_the_results": {"notes": ["No value is given. In PBEsol it has an imaginary harmonic phonon, of 3.8i meV at Γ. The crystal may distort, or be held by its atoms' own motion, or the functional may be wrong. A mode this small can also come from too few k-points. Over the two modes of that frequency, Sn has 37% of the atoms' mean square displacement, Pd 37% and Au 24%. That displacement is 100% in the plane of a and b. Of the mean square motion between Sn and its nearest neighbours (Pd and Au), 1% is along the bonds and the rest across them. For the linear response, the crystal was first relaxed again in PBEsol, where its volume is 3.1% smaller."]}, "run_times": {"this_property": ["PBEsol single point, 2 runs (10 atoms): 10 s (75 k-points) and 25 s (384 k-points) on 4 vCPUs (Intel Xeon).", "PBEsol relaxation (10 atoms, 144 k-points, 6 steps): 28 s on 4 vCPUs (Intel Xeon).", "PBEsol+SOC DFPT electron–phonon coupling with its ground state, Boltzmann resistivity and Eliashberg equations, stopped early after an imaginary phonon (10 atoms, 64 k-points, 8-point q-mesh): 11 min on 60 vCPUs (Intel Xeon).", "Together these used 11 vCPU-hours."]}}